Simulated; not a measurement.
{"formula": "LaCo2As2", "space_group": "I4/mmm", "property": "surface energy and work function", "of": {"face": "(1 0 3)", "termination": "Co, with As at 0.46 Å beneath it as cut"}, "method": {"name": "r²SCAN on a slab", "program": "dft", "known_error": "In our r²SCAN tests on four faces of Fe and Ni, work functions were 0.25 to 1.0 eV too low, and Fe's mean surface energy matched measurement; other magnets' are untested."}, "notes": ["Those differ slightly, which adds to the error of any difference between the runs, and can by itself fail a check.", "The slab was started in the crystal's magnetic order, and no other was tried at the face.", "The surface stress is rough: in our test on one face of a metal, it went from 0.8 to 1.9 N/m with the mesh and the thickness.", "The moments are sizes, for each element's outermost atoms, however deep those lie. Each is within a sphere whose radius is about 0.4 of its atom's shortest bond, so a change in that bond at the face changes the value by that alone.", "The cut breaks 18.4 La–Co (3.30 Å), 12.2 La–As (3.23 Å), 6.1 Co–As (2.33 Å) and 6.1 Co–Co (2.88 Å) bonds per nm², for the two new faces together.", "The slab is bare and stoichiometric. A learned potential (PET-OMat) chose its cut and starting positions, from which r²SCAN relaxed it. A reconstruction may have been missed, and no other thickness was tried.", "The remaining notes are on the crystal's structure and ground state.", "r²SCAN puts the magnetic metals Cr, Fe and Co too low in energy beside many of their compounds, so one that has been made can seem unstable, most of all where that element is among its competing phases.", "r²SCAN can give a metal moments that are too large, or that the real one lacks, and can choose the wrong order."], "caution": "The crystal's structure or ground state is in some doubt; see the notes after the results.", "values": {"surface_energy_J_per_m2": 0.82, "work_function_eV": 3.93, "tensile_surface_stress_averaged_over_directions_N_per_m": 0.6, "outer_atoms_move_out_from_slab_middle_A": {"Co": -0.54}, "moment_within_spheres_of_topmost_atoms_μB": {"Co": 1.75}, "their_moment_within_spheres_in_the_crystal_μB": {"Co": 1.04}}, "structure": {"cell": {"a": 4.075, "c": 10.39}, "sites": [["La", "2a", 0, 0, 0], ["Co", "4d", 0, 0.5, 0.25], ["As", "4e", 0, 0, 0.359]], "relaxed_in": "r²SCAN", "starting_structure": "a calculated one from the Materials Project", "slab": {"atoms": 20, "thickness_A": 10.6, "surface_cell": {"a": 4.08, "b": 8.28, "gamma": 104.3}}}, "ground_state": {"method": "r²SCAN", "program": "dft", "energy_above_hull_meV_per_atom": 59, "magnetic_order": "ferromagnetic"}, "notes_on_the_results": {"notes": ["The remaining notes are on the crystal's structure and ground state.", "Learned potentials relaxed some other structures of this formula and put them higher, and DFT didn't calculate them, so one may still be lower."]}, "run_times": {"this_property": ["The learned potential PET-OMat, first guess at the structure, which DFT may not use (5 atoms): 9 s on 4 vCPUs (Intel Xeon).", "The learned potential PET-OMat, screening and relaxations of candidate slabs, 3 runs (at most 96 atoms): from 20 s (1 face) to 83 s (12 faces) on 16 vCPUs (Intel Xeon), summing to 2.3 min.", "r²SCAN relaxation in a fixed cell, 3 runs (spin-polarised, cell with vacuum): from 21 s (10 atoms, 81 k-points, 4 steps) to 3.5 min (20 atoms, 45 k-points, 11 steps) on 16 vCPUs (AMD EPYC), summing to 6.3 min.", "r²SCAN single point, 10 runs (spin-polarised): from 17 s (10 atoms, 196 k-points, cell with vacuum) to 1.9 min (10 atoms, 1,274 k-points) on 16 vCPUs (AMD EPYC), summing to 11 min.", "r²SCAN relaxation in a fixed cell, 2 runs (spin-polarised, cell with vacuum): 4.5 min (15 atoms, 81 k-points, 4 steps) and 28 min (30 atoms, 36 k-points, 9 steps) on 16 vCPUs (AMD EPYC).", "Together these used 14 vCPU-hours.", "These runs were for 5 cuts of its faces together."]}}